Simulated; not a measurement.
{"formula": "RbCuPu2S4", "space_group": "Cmcm", "property": "magnetic ordering temperature, exchange couplings and magnons", "method": {"name": "r²SCAN linear response, with a classical Monte Carlo", "program": "The DFT code and UppASD 6.0.2", "known_error": "Our tests had too few crystals with such spins to give its error."}, "notes": ["The spins are turned slightly, with all the electrons free to relax, and the energy is mapped on E = −Σ J e·e over pairs of unit vectors, so a positive J favours parallel spins.", "The response is on a k-mesh of 32 points, with 332 empty bands and a smearing of 0.05 eV.", "The Curie–Weiss temperature is much rougher than an ordering temperature, and can have the wrong sign where couplings compete.", "With the same couplings, quantum spins S would have mean-field and Curie–Weiss temperatures (S + 1)/S times as large as these classical ones.", "The remaining notes are on the crystal's structure and ground state.", "A partly filled 5f shell has several states in r²SCAN, and a calculation can end in one that is up to 0.1 eV per atom above the lowest, with another gap and another ranking of the magnetic orders.", "r²SCAN puts the filled 5f levels of plutonium too high and the empty ones too low, so the real gap may be much wider than r²SCAN's.", "r²SCAN can choose the wrong magnetic order, or give one to a crystal that really has none."], "caution": "Some of these results are doubtful; see the notes after them.", "values": {"neel_temperature_K": null}, "structure": {"cell": {"a": 4.04, "b": 14.091, "c": 13.829}, "sites": [["Rb", "4c", 0, 0.1067, 0.25], ["Cu", "4c", 0, 0.8349, 0.25], ["Pu", "8f", 0, 0.3673, 0.0593], ["S", "4a", 0, 0, 0], ["S", "4c", 0, 0.424, 0.25], ["S", "8f", 0, 0.2574, 0.6113]], "relaxed_in": "r²SCAN", "starting_structure": "a calculated one from the Alexandria database"}, "ground_state": {"method": "r²SCAN", "program": "dft", "energy_above_hull_meV_per_atom": 0, "magnetic_order": "antiferromagnetic"}, "notes_on_the_results": {"notes": ["Because of the f moments of Pu, none of the figures below is given as a value.", "In this calculation it is an insulator, with a gap of 0.49 eV. That is judged on a k-mesh, between whose points so narrow a gap may close. Its spins are Pu 4.99 μB, with what they induce around them. Spin–orbit coupling is left out, and the functional describes the f moments of Pu badly, so what follows may be far from the truth.", "The chief couplings in meV, each with the first atom's number of such neighbours and how their spins lie: Pu–Pu +6.20 (2 at 4.04 Å, parallel), +6.24 (1 at 4.08 Å, parallel), −1.38 (2 at 4.21 Å, opposed), +6.57 (1 at 5.27 Å, parallel), −1.27 (2 at 5.74 Å, parallel), +0.41 (4 at 7.93 Å, opposed).", "All of one atom's couplings add up to: Pu +24.5 meV. In such a sum each counts as positive where it favours this order. The model fades them out between 7 and 14 Å, and each sum is of the faded ones, though the chief couplings are given whole. In the model, parallel spins lie 1.1 meV per spin above this order, with the structure held.", "In the model this order is stable against every small turn, so no spiral, canting or other order lies lower.", "In a classical Monte Carlo (UppASD) it orders at 53 K, against 95 K in mean field. The Curie–Weiss temperature is +86 K for these classical spins.", "Magnons, by UppASD's linear spin-wave theory without anisotropy: their band is 21 meV wide, and long waves travel at 0.91 km/s in the fastest direction and 0.42 in the slowest.", "In our tests this response put near neighbours' couplings up to about 4 meV too far in favour of the order that it started from. With couplings as weak as these, that can decide whether the order is stable, and raise its temperature and its magnons' energies and speeds.", "The remaining notes are on the crystal's structure and ground state.", "The ground state's moments on plutonium are the spins alone, without the orbital moments that spin–orbit coupling brings. The real moments on plutonium, and their order, may be quite different, or they may vanish.", "The ground state's band edges weren't searched for again with spin–orbit coupling, so its gap with that may be too wide."]}, "run_times": {"this_property": ["r²SCAN single point (32 atoms, 24 k-points, spin-polarised, light settings): 57 s on 16 vCPUs (Intel Xeon).", "r²SCAN single point with exchange couplings (32 atoms, 32 k-points, spin-polarised): 18 min on 32 vCPUs (Intel Xeon).", "UppASD, classical Heisenberg Monte Carlo temperature scan with the model's ground state and spin waves (8 spins and 444 couplings per cell, supercells of some thousands of spins): 19 s on 16 vCPUs (Intel Xeon).", "Together these used 10 vCPU-hours."]}}